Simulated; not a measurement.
{"formula": "TlTmS2", "space_group": "R-3m", "property": "electronic permittivity and Born charges", "method": {"name": "HSE06 perturbation theory, with the ions held, on the structure from r²SCAN+rVV10", "program": "our DFT code", "known_error": "In our tests of HSE06 on 19 crystals without moments, the electronic permittivity was typically 2% from the measured one, and at worst 35% too low, but no tested crystal had 4f in the core."}, "notes": ["The indices and the reflectance, at normal incidence, hold well below the gap and above the vibrations, and the polarisability is by Clausius and Mossotti's relation. A single permittivity is a mean over directions, and the single index and the reflectance follow from the mean electronic permittivity. The principal indices are listed lowest first, and the birefringence is their spread.", "Tensors have x along a and y in the plane of a and b, and a Born tensor is that of the atom at its site's listed position, with a row for each direction of the field.", "The structure's stability wasn't tested in HSE06.", "The values leave out spin–orbit coupling.", "The remaining notes are on the crystal's structure and ground state.", "Tm is calculated as trivalent, with its 4f electrons held in the core, so their moment and levels are left out. Its PAW file is pslibrary's, regenerated with an added f projector that was set by agreement with VASP.", "Tm's empty 4f level may really lie below the conduction band, and narrow the gap.", "The gap in r²SCAN+rVV10 is typically 20 to 30% too narrow, by our tests.", "With spin–orbit coupling a gap in r²SCAN+rVV10 is usually too narrow, so it needn't be nearer the real one than the gap without.", "The ground state's values with spin–orbit coupling are our DFT code's without it, plus the changes that VASP finds in r²SCAN, since our DFT code can't add it with our PAW files that hold 4f electrons in the core."], "caution": "The crystal's structure or ground state is in some doubt; see the notes after the results.", "values": {"electronic_permittivity": 6.46, "refractive_index": 2.54, "principal_refractive_indices": [2.494, 2.494, 2.636], "birefringence": 0.142, "reflectance_below_the_gap": 0.19, "electronic_polarisability_Å3_per_formula_unit": 15.3, "electronic_permittivity_tensor": [[6.22, 0, 0], [0, 6.22, 0], [0, 0, 6.95]], "born_charges_e": [{"site": "Tl", "mean": 2.16, "tensor": [[1.66, 0, 0], [0, 1.66, 0], [0, 0, 3.15]]}, {"site": "Tm", "mean": 3.69, "tensor": [[4.09, 0, 0], [0, 4.09, 0], [0, 0, 2.89]]}, {"site": "S", "mean": -2.92, "tensor": [[-2.88, 0, 0], [0, -2.88, 0], [0, 0, -3.02]]}]}, "structure": {"cell": {"a": 3.925, "c": 22.396}, "sites": [["Tl", "3a", 0, 0, 0], ["Tm", "3b", 0, 0, 0.5], ["S", "6c", 0, 0, 0.2323]], "relaxed_in": "r²SCAN+rVV10", "starting_structure": "a calculated one from the Materials Project"}, "ground_state": {"method": "r²SCAN+rVV10", "program": "our DFT code", "energy_above_hull_meV_per_atom": 0, "magnetic_order_without_4f_moments": "none"}, "notes_on_the_results": {"notes": ["The field's first k-mesh was too coarse, so HSE06's response is from a finer one.", "The remaining notes are on the crystal's structure and ground state.", "The ground state's band edges weren't searched for again with spin–orbit coupling, so its gap with that may be too wide."]}, "run_times": {"this_property": ["Our DFT code, HSE06 single point (4 atoms, 49 k-points): 14 s on 16 vCPUs (AMD EPYC).", "Our DFT code, HSE06 DFPT permittivity and Born charges with their ground state (4 atoms, 49 k-points): 99 s on 16 vCPUs (AMD EPYC).", "Our DFT code, HSE06 DFPT permittivity and Born charges with their ground state (4 atoms, 196 k-points, 256-point k-mesh for the field's response in a reduced basis, 2,160-point k-mesh for the sum of the electric susceptibility, 3×3×3 k-mesh for the exact exchange in that response): 6.9 min on 32 vCPUs (AMD EPYC).", "Together these used 4.2 vCPU-hours."]}}